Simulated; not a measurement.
{"formula": "SrCa(OH)2Cl2", "space_group": "P3m1", "property": "spin–orbit splittings at the band edges", "method": {"name": "r²SCAN with spin–orbit coupling", "program": "dft", "known_error": "In our tests on 11 semiconductors with no atom heavier than tellurium, r²SCAN's split-off energies were typically 5% under the measured ones (in Carrier and Wei, arXiv:cond-mat/0403409), while its gaps are usually too narrow, and its spin splittings have had only one test against measurement (Sakano et al., arXiv:1205.3005)."}, "notes": ["The bands, and so the gap, were made self-consistent with spin–orbit coupling, with no atom moved.", "The remaining notes are on the crystal's structure and ground state.", "The gap in r²SCAN is typically 20 to 30% too narrow, by our tests."], "structure": {"cell": {"a": 4.013, "c": 9.857}, "sites": [["Sr", "1a", 0, 0, 0], ["Ca", "1b", "1/3", "2/3", 0.4997], ["O", "1c", "2/3", "1/3", 0.4401], ["O", "1c", "2/3", "1/3", 0.9263], ["H", "1c", "2/3", "1/3", 0.3421], ["H", "1c", "2/3", "1/3", 0.8283], ["Cl", "1a", 0, 0, 0.6783], ["Cl", "1b", "1/3", "2/3", 0.1946]], "relaxed_in": "r²SCAN", "starting_structure": "a calculated one from the Open Quantum Materials Database"}, "values": {"r²SCAN_gap_without_the_coupling_eV": 5.88, "r²SCAN_gap_with_the_coupling_eV": 5.85, "valence_top_at": "Γ", "conduction_bottom_at": "Γ", "valence_spin_splitting_meV": 0, "valence_spin_splitting_coefficient_α_eV_Å": "under 0.05", "conduction_spin_splitting_meV": 0, "conduction_spin_splitting_coefficient_α_eV_Å": "under 0.05"}, "ground_state": {"method": "r²SCAN", "program": "dft", "energy_above_hull_meV_per_atom": 13, "magnetic_order": "none"}, "notes_on_the_results": {"notes": ["Without the coupling, neither edge is a threefold level that lies clear of the other bands, so no split-off energy is given.", "Spins at the valence edge: the band's two branches lie within 1 meV of each other. Near Γ they have no splitting that is linear in k, or one with a coefficient under 0.05 eV Å.", "Spins at the conduction edge: the band's two branches lie within 1 meV of each other. Near Γ they have no splitting that is linear in k, or one with a coefficient under 0.05 eV Å."]}, "run_times": {"this_property": ["r²SCAN+SOC single point with band energies (8 atoms, 72 k-points, with a search for the band edges over many further k-points): 12 s on 16 vCPUs (Intel Xeon)."]}}